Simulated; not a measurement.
{"formula": "FeNi2Zn", "space_group": "I4/mmm", "property": "band gap", "method": {"name": "HSE06, without phonons or spin–orbit coupling", "program": "dft", "known_error": "In our tests HSE06 closed several narrow gaps, of up to 0.3 eV, and an optical one of 0.75 eV. A zero can also be false where the real crystal has a lower symmetry."}, "notes": ["The remaining notes are on the crystal's structure and ground state.", "r²SCAN puts the magnetic metals Cr, Fe and Co too low in energy beside many of their compounds, so one that has been made can seem unstable, most of all where that element is among its competing phases.", "r²SCAN can give a metal moments that are too large, or that the real one lacks, and can choose the wrong order."], "values": {"band_gap_eV": 0.0}, "structure": {"cell": {"a": 3.713, "c": 6.645}, "sites": [["Fe", "2a", 0, 0, 0], ["Ni", "4d", 0, 0.5, 0.25], ["Zn", "2b", 0, 0, 0.5]], "relaxed_in": "r²SCAN", "starting_structure": "a calculated one from the Alexandria database"}, "ground_state": {"method": "r²SCAN", "program": "dft", "energy_above_hull_meV_per_atom": 13, "band_gap_eV": 0.0, "magnetic_order": "ferromagnetic"}, "notes_on_the_results": {"notes": ["Neither spin has a gap at the Fermi level in HSE06."]}, "run_times": {"this_property": ["HSE06 single point with band energies (4 atoms, 432 k-points, bands at 13 k-points, spin-polarised): 19 s on 16 vCPUs (AMD EPYC).", "HSE06 single point (4 atoms, 432 k-points, spin-polarised): 16 s on 16 vCPUs (AMD EPYC).", "Together these used 9.3 vCPU-minutes."]}}